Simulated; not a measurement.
{"formula": "PbMoO4", "space_group": "I4_1/a", "property": "the electronic and static permittivities, Born charges and optical vibrations at Γ", "method": {"name": "a repeat of the dielectric response, starting from the crystal as relaxed in r²SCAN", "program": "VASP 6.6.1", "run_in": "r²SCAN", "the_first_calculation_was_run_in": "r²SCAN", "as_run": ["VASP calculated the response to a field from finite fields, and the vibrations at Γ from displacements in r²SCAN, for the crystal as our DFT code relaxed it."], "by_quantity": ["birefringence: r²SCAN, of the electrons alone, at long wavelengths; in size", "refractive index: r²SCAN, of the electrons alone, at long wavelengths"], "the_first_calculation_in_general": "Perturbation theory gives the electronic permittivity and, except in most magnets, the Born charges. Where it can't take the ground state's functional, another stands in. Harmonic vibrations give the ions' part. Against measurements, r²SCAN's electronic permittivity was typically 5% off (HSE06's 2%), at worst 31% high or 66% low, and the top frequency 3%. Across 120 crystals, r²SCAN's static permittivity was typically 4% off below 20, and 21% above. Our DFT code gives the electrons' response and force constants. A repeat uses VASP. Our own scripts take slopes where runs give only forces or Berry phases, impose symmetry and sum rules, find the modes, and apply Gonze and Lee's formulas.", "caveats": ["VASP's response to a field is on a fixed k-mesh, and unlike our DFT code's has no test of its own error."]}, "notes": ["VASP calculated the response to a field from finite fields, and the vibrations at Γ from displacements in r²SCAN, for the crystal as our DFT code relaxed it.", "VASP's response to a field is on a fixed k-mesh, and unlike our DFT code's has no test of its own error. We set its finite fields up to 2.5 times as strong as those from which VASP warns of tunnelling."], "structure": {"origin_choice": 2, "cell": {"a": 5.455, "c": 12.067}, "sites": [["Pb", "4a", 0, 0.25, 0.125], ["Mo", "4b", 0, 0.25, 0.625], ["O", "16f", 0.1385, 0.0165, 0.7063]], "relaxed_in": "r²SCAN", "starting_structure": "a measured one from the Crystallography Open Database"}, "values": {"electronic_permittivity": 4.9, "static_permittivity": 27.0, "refractive_index": 2.213, "birefringence": 0.087, "lowest_optical_vibration_at_Γ_in_cm⁻¹": 61, "highest_vibration_at_Γ_without_the_longitudinal_shift_in_cm⁻¹": 885, "highest_vibration_at_Γ_with_the_longitudinal_shift_in_cm⁻¹": 896}, "notes_on_the_results": {"notes": ["Electronic permittivity ε∞, with the ions held: 5.03 in the plane of a and b and 4.64 along c, with a mean of 4.90. Well below the gap and above the vibrations, the mean gives a refractive index of 2.213, and the birefringence is 0.087, with the lower index for a field along c.", "Born charges in e, as means over directions: Pb +3.93, Mo +4.90, O −2.21 (principal values −4.19, −1.58 and −0.85).", "Static permittivity, with the ions free and the cell held: 26.6 in the plane of a and b and 27.7 along c, with a mean of 27.0. Of the 22.1 that the ions add to the mean, 12.3 comes from the vibration at 84 cm⁻¹ (kinetic energy 36% Pb, 34% O and 30% Mo) and 6.78 from that at 70 cm⁻¹ (43% Pb, 35% Mo and 21% O). The polar vibrations' mean frequency, weighted by what each adds and taken over inverse squares, is 83 cm⁻¹.", "Optical vibrations at Γ, without the longitudinal shift, run from 61 to 885 cm⁻¹, and number 33. The lowest one's kinetic energy is 96% Pb, and the highest one's 100% O. With the field that a long polar wave brings, the highest frequency in any direction is 896 cm⁻¹, and that vibration's kinetic energy is 79% O and 21% Mo."]}, "run_times": {"this_calculation": ["VASP, r²SCAN finite-field permittivity and Born charges with their ground state (12 atoms, 5×5×5 k-mesh): 45 min on 32 vCPUs (AMD EPYC).", "VASP, r²SCAN forces in one displaced cell for Γ phonons, 10 runs (12 atoms, 75 k-points): 2.0 to 3.8 min each on 16 vCPUs, summing to 26 min.", "Together these used 31 vCPU-hours."]}}